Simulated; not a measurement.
{"material": "amorphous Si₆₈Al₂₆B₆ oxynitride with 45% N", "nominal_atomic_percent": {"Al": 10.39, "B": 2.4, "N": 27.01, "O": 33.02, "Si": 27.18}, "how_its_cells_were_made": "The learned potential PET-MAD-S 1.6 cooled 6 melts of about 100 atoms (starting temperature 4000 to 4400 K) at 110 to 120 K/ps, with its pressure corrected to DFT's, to 45% of their starting temperature, and then to 300 K in a few ps. VASP, in r²SCAN+rVV10 without spin, then relaxed each glass's atoms and volume at 0 K. Springs kept the hot anions from pairing. So fast a quench leaves more disorder than a real glass has, and the composition may really crystallise or unmix.", "cell": "Number 2 of 6. One cell's values scatter about the glass's.", "atoms_in_the_cell": {"Al": 11, "B": 2, "N": 27, "O": 33, "Si": 27}, "structure": {"method": "A learned potential's quench, last relaxed in r²SCAN+rVV10 by our DFT code.", "cubic_cell_side_angstrom": 10.737, "positions_angstrom": {"Al": [[6.73, 5.06, 1.68], [3.29, 8.92, 5.16], [5.08, 1.18, 9.93], [4.62, 2.99, 7.48], [2.92, 6.65, 4.09], [10.69, 2.44, 8.09], [9.49, 4.34, 2.5], [0.5, 6.64, 5.78], [7.11, 1.13, 6.34], [7.87, 3.5, 4.31], [5.65, 7.39, 3.82]], "B": [[9.9, 2.58, 0.18], [2.56, 0.47, 5.47]], "N": [[1.62, 3.38, 4.34], [4.65, 3.72, 4.33], [3.05, 5.34, 2.85], [4.78, 9.59, 6.15], [0.9, 0.91, 8.96], [3.7, 7.64, 9.0], [9.01, 10.73, 9.42], [8.97, 8.32, 8.72], [8.08, 6.05, 7.29], [7.12, 5.24, 4.78], [1.44, 3.4, 8.69], [8.14, 8.52, 0.79], [1.87, 9.07, 8.58], [3.05, 2.94, 2.19], [4.37, 10.47, 9.02], [9.45, 6.3, 2.41], [10.42, 1.49, 0.8], [3.93, 8.27, 3.44], [9.67, 3.73, 4.2], [9.43, 2.76, 9.5], [7.58, 10.05, 6.78], [5.73, 4.32, 6.94], [0.01, 9.43, 0.06], [2.58, 0.42, 6.94], [0.61, 4.84, 6.33], [6.61, 7.02, 2.17], [2.9, 9.05, 0.52]], "O": [[1.06, 7.64, 1.83], [2.36, 7.47, 5.66], [5.86, 8.12, 10.29], [5.43, 9.48, 1.67], [2.1, 10.14, 4.81], [3.11, 3.54, 6.59], [6.74, 1.54, 9.72], [0.03, 2.29, 6.37], [7.86, 5.67, 0.41], [4.7, 6.27, 4.89], [5.76, 5.83, 9.06], [7.47, 4.14, 9.13], [5.3, 1.36, 7.05], [10.47, 10.1, 7.12], [3.24, 0.12, 2.38], [3.35, 1.43, 4.91], [4.86, 1.42, 0.86], [2.46, 5.82, 7.97], [7.18, 2.08, 4.95], [9.49, 3.84, 0.72], [9.7, 5.66, 9.37], [7.71, 3.94, 2.55], [0.24, 7.12, 7.55], [8.24, 1.78, 7.52], [6.14, 7.93, 7.73], [5.23, 4.38, 1.47], [3.91, 2.4, 9.03], [9.48, 7.0, 5.32], [1.0, 6.48, 4.03], [0.6, 4.77, 2.12], [1.28, 7.07, 10.08], [6.84, 7.85, 5.21], [2.4, 1.48, 0.14]], "Si": [[8.29, 6.97, 1.49], [3.35, 9.21, 9.55], [2.01, 7.27, 8.6], [10.68, 0.35, 10.36], [3.17, 3.02, 4.95], [9.13, 9.11, 10.24], [1.24, 10.39, 7.78], [4.21, 4.13, 2.65], [6.4, 8.38, 1.01], [3.79, 9.37, 2.03], [1.91, 4.06, 2.82], [8.99, 9.8, 7.77], [8.19, 1.57, 9.1], [5.53, 4.86, 5.3], [0.17, 3.52, 5.29], [2.25, 2.11, 9.39], [9.46, 6.76, 8.18], [3.38, 1.47, 1.46], [8.01, 6.44, 5.6], [6.33, 8.91, 6.48], [6.79, 5.12, 8.03], [1.8, 4.47, 7.44], [0.36, 6.42, 2.57], [5.3, 7.35, 8.98], [4.26, 0.02, 7.32], [8.79, 4.49, 10.03], [1.32, 8.33, 0.39]]}}, "density": {"method": "The volume that VASP's r²SCAN+rVV10 gave after the learned potential's quench.", "known_error": "It was 4% from the measured density (root mean square) in 45 oxide glasses and dense films.", "g_per_cm3": 2.66}, "thermal_conductivity": {"method": "Calculated by the harmonic theory of Allen and Feldman, in r²SCAN+rVV10 without spin, by our plane-wave PAW DFT code. That relaxed the cell's atoms again at its volume, to 0.003 eV/Å, and found its force constants by perturbation theory, at 500 eV and Γ. They were interpolated to 4×4×4 wavevectors, with the long-ranged forces of the Born charges. A mode's diffusivity sums its couplings to the others by the heat flux, and we gave that sum's delta function a Gaussian's standard deviation of 1.7 meV, which is four spacings of the lower half of the modes. The modes have Bose–Einstein statistics, and the structure is frozen at every temperature. Anharmonicity, the long free paths of sound waves, any electrons' heat and a film's interfaces are left out.", "known_error": "It usually reads low, and it failed its check on films. For about 55 bulk oxide glasses at room temperature, it gave a median 0.8 of the measured value, and 0.65 to 1.1 for eight in ten. About a quarter of those were measured as diffusivities, which we multiplied by our own heat capacities. For 19 oxide and nitride films the median was 0.8 too, but that range was 0.5 to 1.6, and it predicted the changes between one laboratory's films no better than assuming none. In–Zn and In–Ga–Zn oxides read 0.45 to 0.75, and no oxide of Hf or Zr could be checked. Other temperatures are nearly unchecked, and the cold values can be much lower still, as Si₃N₄'s was at 100 K.", "cautions": ["Some of these results are doubtful; see the notes after them."], "at_300_k_w_per_m_k": 1.04, "along_x_y_and_z_at_300_k_w_per_m_k": [1.15, 1.01, 0.955], "by_temperature_w_per_m_k": {"100 K": 0.417, "150 K": 0.641, "200 K": 0.812, "250 K": 0.942, "300 K": 1.04, "400 K": 1.17, "500 K": 1.25, "600 K": 1.31}, "notes_on_the_results": {"cautions": ["In this cell, halving or doubling the Gaussian changes the value at 100 K by 12%."]}}, "dielectric_response": {"method": "Perturbation theory in r²SCAN+rVV10 by our DFT code, on a shifted 2×2×2 mesh, with the ions' part from the harmonic modes at Γ. One soft mode can dominate that part in a cell.", "known_error": "These weren't themselves checked against measurements. In 356 oxide cells both constants were a median 2% above those of a method in VASP, whose static constant erred by about 25% against measured oxides. That one was 1.6 to 1.8 times too high for five of nine films with much La or Zr, and only 0.4 to 0.6 of the four highest measured constants, those of Nb₂O₅, SrTa₂O₆, LaLuO₃ and a bismuth borate.", "electronic_dielectric_constant": 2.99, "static_dielectric_constant": 6.47, "mean_born_charges_e": {"Al": 2.73, "B": 1.85, "N": -2.16, "O": -1.84, "Si": 3.16}}, "run_times": ["r²SCAN+rVV10 relaxation, perturbation theory with a field and Allen–Feldman sums in our DFT code (100 atoms): 417 s on 16 vCPUs (AMD EPYC)."]}